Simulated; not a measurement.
{"formula": "FeInIrO6", "space_group": "P-31c", "property": "Mössbauer parameters", "of": {"nucleus": "193Ir"}, "method": {"name": "r²SCAN", "program": "dft", "known_error": "These runs use the DFT code's usual PAW data, as the ground state did."}, "notes": ["The hyperfine field rests on the calculated magnetic order, leaves out its orbital and dipolar parts, which can be as large, and isn't given as a value. It has hardly been tested at this nucleus, and may be several times off.", "Spin–orbit coupling is left out, which can move the gradients at and beside In and Ir. In our tests it moved some heavy elements' by next to nothing, and Bi's in Bi₂Se₃ by over half.", "The gradients are those of the magnetic state, whose order, uneven filling of the orbitals or slight distortion can give a site a gradient or an asymmetry that the structure's symmetry forbids.", "The gradient at Ir depends on how its open d shell is filled, which spin–orbit coupling, left out here, can change. In our tests on four salts of Fe with nearly degenerate d orbitals, the splittings were mostly 1.6 to 3 times too large.", "The remaining notes are on the crystal's structure and ground state.", "The ground state's band edges weren't searched for again with spin–orbit coupling, so its gap with that may be too wide. The ground state's two gaps alone don't show whether spin–orbit coupling has inverted the bands.", "The magnetic orders were compared without spin–orbit coupling, which is strong on Ir, and can change which is lowest.", "r²SCAN+U can choose the wrong magnetic order, or give one to a crystal that really has none."], "caution": "The crystal's structure or ground state is in some doubt; see the notes after the results.", "structure": {"cell": {"a": 5.203, "c": 8.589}, "sites": [["Fe", "2b", 0, 0, 0], ["In", "2c", "1/3", "2/3", 0.25], ["Ir", "2d", "2/3", "1/3", 0.25], ["O", "12i", 0.0318, 0.3521, 0.6244]], "relaxed_in": "r²SCAN+U (U = 2.5 eV on Fe)", "starting_structure": "a calculated one from the Alexandria database"}, "values": {"sites": {"Ir": {"isomer_shift_mm_per_s": 0.71, "quadrupole_splitting_mm_per_s": 0.55, "Vzz_1e21_V_per_m2": 3.42, "asymmetry": 0.55, "Vzz_axis": "at 48° to its shortest bond (to O)", "contact_hyperfine_field_T": null}}}, "ground_state": {"method": "r²SCAN+U", "program": "dft", "energy_above_hull_meV_per_atom": 145, "magnetic_order": "antiferromagnetic", "kind_of_order_is_decided_in_this_method": false}, "notes_on_the_results": {"notes": ["The parameters are for atoms at rest. Velocities are for the γ ray of 73 keV. They are calculated without the U, on the structure and in the magnetic order that r²SCAN+U gave. The splitting has the sign of eQVzz, for the ground level's tabulated quadrupole moment Q of +751 mb (Stone, IAEA, INDC(NDS)-0833, 2021).", "At Ir the calculation gives a contact hyperfine field of size 77.6 T.", "By Löwdin's projections in the DFT code, Ir's d orbitals hold 6.59 electrons, and dxy + dx²−y² − (dxz + dyz)/2 − dz² is 0.00, with z along the axis of Vzz. These counts move charge from anions to cations, so they compare only between sites with like neighbours, and to about 0.03 electron. A positive imbalance makes Vzz more positive, but uneven p orbitals, which aren't counted, often outweigh it.", "The isomer shift is against Ir metal, from the density at the nucleus by a straight line that is fitted to the measured shifts of 7 sites. So few sites make the known error itself unsure, and five of them are complex ions, which we calculated in salts of our own choice.", "The remaining notes are on the crystal's structure and ground state.", "The magnetic order is undecided, since the states that were compared may fill their orbitals differently.", "In its magnetic order, a distortion strains the crystal by up to 0.3% and shifts atoms by up to 0.02 Å, which is averaged out in the structure that is given.", "The electrons with a U may settle in several states, and this is the lowest that a search found in this cell.", "The crystal has moments on Ir, which has no U, and in our tests on such compounds so narrow a gap in r²SCAN+U was typically a seventh of HSE06's."]}, "run_times": {"this_property": ["r²SCAN single point with electric field gradients (36 atoms, 90 k-points, spin-polarised): 36 s on 16 vCPUs (Intel Xeon).", "r²SCAN single point, 3 runs (36 atoms, spin-polarised): from 33 s (24 k-points) to 1.7 min (90 k-points) on 16 vCPUs (AMD EPYC), summing to 3.9 min.", "Together these used 72 vCPU-minutes."]}}